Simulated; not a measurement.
{"formula": "FeS2O6", "space_group": "P-1", "property": "relaxed structure and formation energy", "method": {"name": "r²SCAN+U (U = 2.5 eV on Fe)", "program": "dft", "known_error": "On oxides and halides with a U in our tests, it missed measured formation enthalpies by 0.03 eV per atom and volumes by 1% on average. Its competing phases and elements may have used any of our builds. Put on one zero, their energies agreed within 0.13 meV per atom in nine of ten, but about one magnetic run in fifty ended in another state."}, "notes": ["A learned potential took the relaxation's first steps, and DFT finished it. No distortion of lower symmetry was looked for, except any that an order of spins or orbitals brings, so the crystal may be unstable against one.", "The hull is built from a list of measured and predicted phases of these elements, in the same method. Most of those were relaxed by a learned potential and then loosely by DFT, which in a few left the potential's cell as it was.", "The energies of the metals with a U, and of O₂, F₂ and Cl₂, each have a shift that is fitted to measured formation enthalpies.", "A label such as S1 counts that element's sites, in the structure's order.", "The formation energy is relative to Fe's fitted energy, orthorhombic S₈ and O₂'s fitted energy.", "Our list of phases has no other structure of this formula, so none was compared.", "Its gap is called direct or indirect in the zone of the magnetic cell, which is twice as large as the crystal's primitive cell and folds its bands.", "In our tests on oxides, the gap in r²SCAN with a U missed measured ones by 0.5 eV on average, and was about as often too wide as too narrow.", "r²SCAN+U can choose the wrong magnetic order, or give one to a crystal that really has none."], "caution": "Some of these results are doubtful; see the notes after them.", "structure": {"cell": {"a": 6.4, "b": 6.517, "c": 6.79, "alpha": 94.1, "beta": 113.14, "gamma": 90.17}, "sites": [["Fe", "2i", 0.1126, 0.3531, 0.2089], ["S", "2i", 0.0712, 0.8602, 0.2977], ["S", "2i", 0.3385, 0.6282, 0.6704], ["O", "2i", 0.0383, 0.6727, 0.144], ["O", "2i", 0.1678, 0.0292, 0.2264], ["O", "2i", 0.2036, 0.7051, 0.7891], ["O", "2i", 0.2457, 0.4326, 0.5461], ["O", "2i", 0.3372, 0.7906, 0.5126], ["O", "2i", 0.4228, 0.3817, 0.1864]], "relaxed_in": "r²SCAN+U (U = 2.5 eV on Fe)", "before_relaxation": {"source": "a calculated one from the Alexandria database", "space_group": "P-1", "cell": {"a": 6.489, "b": 6.636, "c": 7.004, "alpha": 94.45, "beta": 114.31, "gamma": 90.67}, "sites": [["Fe", "2i", 0.1071, 0.355, 0.211], ["S", "2i", 0.0601, 0.8562, 0.2919], ["S", "2i", 0.3413, 0.6327, 0.6699], ["O", "2i", 0.0437, 0.6738, 0.1415], ["O", "2i", 0.1516, 0.0318, 0.232], ["O", "2i", 0.2114, 0.6961, 0.7922], ["O", "2i", 0.2498, 0.439, 0.5421], ["O", "2i", 0.3315, 0.8, 0.5214], ["O", "2i", 0.4176, 0.3724, 0.1896]]}}, "values": {"formation_energy_eV_per_atom": -1.444, "energy_above_hull_meV_per_atom": 71, "band_gap_eV": 3.14, "gap_is_direct": true, "least_direct_gap_eV": 3.14, "density_g_per_cm3": 2.76, "volume_Å3_per_atom": 14.42, "magnetic_order": "antiferromagnetic", "kind_of_order_is_decided_in_this_method": true, "net_moment_μB_per_formula_unit": 0.0, "dimensions_of_bonding": 3, "is_polar": false, "nearest_neighbours_Å": {"S–O": 1.46, "Fe–O": 2.06}, "neighbours": {"Fe": "6 O at 2.06 to 2.20 Å [FeO₆ octahedron, angles 79 to 97°]", "S1": "3 O (1 at 1.46, 1 at 1.51 and 1 at 1.84 Å, the nearest two 109° apart)", "S2": "4 O (3 at 1.46 and 1 at 1.56 Å)", "O1": "1 S at 1.51 Å and 2 Fe at 2.18 and 2.20 Å", "O2, O3, O4 and O6": "1 S at 1.46 Å and 1 Fe at 2.06 to 2.15 Å (S–O–Fe 131 to 138°)", "O5": "2 S at 1.56 and 1.84 Å (121° apart)"}, "shortest_distances_of_other_pairs_Å": {"Fe–Fe": 3.37}, "lowest_mixture_of_other_formulas": [{"formula": "Fe2(SO4)3", "space_group": "R-3", "share_of_atoms": 0.944, "formation_energy_eV_per_atom": -1.604, "structure_is_from": "the Materials Project"}, {"formula": "S", "share_of_atoms": 0.056}], "energy_above_that_mixture_meV_per_atom": 71}, "notes_on_the_results": {"notes": ["Through its 6 O, Fe shares an edge with 1 Fe, and corners with 6 S. Through its 3 O, S1 shares corners with 3 Fe and 1 S (S–O–S 121°). Through its 4 O, S2 shares corners with 3 Fe and 1 S (S–O–S 121°).", "Occupations of the d shells' natural orbitals, out of 1 for each spin, with U = 2.5 eV on Fe: Fe, majority 1.00 × 3, 0.99 × 2 and minority 0.99, 0.10, 0.07, 0.03 × 2.", "The electrons with a U may settle in several states, and this is the lowest that a search found in this cell."]}, "run_times": {"relaxation_and_ground_state": ["The learned potential PET-OMat, first guess at the structure, which DFT may not use (18 atoms): 11 s on 4 vCPUs (AMD EPYC).", "r²SCAN+U single point, 19 runs: from 9 s (18 atoms, 3×3×3 k-mesh, light settings) to 54 s (36 atoms, 18 k-points, spin-polarised, light settings) on 4 vCPUs, summing to 7.0 min.", "r²SCAN+U single point, 5 runs (spin-polarised): from 3 s (36 atoms, 18 k-points, light settings) to 4 s (36 atoms, 80 k-points) on one H100 GPU, summing to 18 s.", "r²SCAN+U single point, 8 runs (spin-polarised): from 6 s (18 atoms, 36 k-points, light settings) to 38 s (18 atoms, 150 k-points) on 16 vCPUs, summing to 98 s.", "r²SCAN+U search for the lowest filling of the orbitals, 2 runs (spin-polarised, light settings): 29 s (36 atoms, 6 k-points) and 30 s (18 atoms, 12 k-points) on 4 vCPUs.", "r²SCAN+U relaxation (18 atoms, 36 k-points, spin-polarised, 10 steps): 6 s on one H100 GPU.", "r²SCAN+U single point with band energies, 2 runs (36 atoms, 80 k-points, spin-polarised): 43 s (bands at 76 k-points) and 54 s (bands at 30 k-points) on 16 vCPUs.", "r²SCAN+U single point with band energies (36 atoms, 80 k-points, bands at 45 k-points, spin-polarised): 4 s on one H100 GPU.", "Together these used 85 vCPU-minutes and 28 s of an H100."]}}